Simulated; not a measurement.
{"formula": "VMo2Ir3", "space_group": "Pmmm", "property": "relaxed structure and formation energy", "method": {"name": "r²SCAN", "program": "dft", "known_error": "On alloys and other crystals with few anions or none in our tests, it missed measured formation enthalpies by 0.05 eV per atom and volumes by 1.5% on average. Its competing phases and elements may have used any of our builds. Put on one zero, their energies agreed within 0.13 meV per atom in nine of ten, but about one magnetic run in fifty ended in another state."}, "notes": ["A learned potential took the relaxation's first steps, and DFT finished it. No distortion of lower symmetry was looked for, except any that an order of spins or orbitals brings, so the crystal may be unstable against one.", "The values with spin–orbit coupling rest on a further run, with no atom moved. All the others leave it out.", "The hull is built from a list of measured and predicted phases of these elements, in the same method. Most of those were relaxed by a learned potential and then loosely by DFT, which in a few left the potential's cell as it was.", "In our tests the cohesive energies of 22 transition metals missed by 0.4 eV per atom on average, and a compound carries its elements' errors in proportion.", "The states at the Fermi level are averaged over about 0.1 eV.", "A label such as Ir1 counts that element's sites, in the structure's order.", "The formation energy is relative to bcc V, bcc Mo and fcc Ir.", "Our list of phases has no other structure of this formula, so none was compared."], "structure": {"cell": {"a": 2.744, "b": 3.837, "c": 8.211}, "sites": [["V", "1a", 0, 0, 0], ["Mo", "2q", 0, 0, 0.3312], ["Ir", "1h", 0.5, 0.5, 0.5], ["Ir", "2t", 0.5, 0.5, 0.1631]], "relaxed_in": "r²SCAN", "before_relaxation": {"source": "a calculated one from the Alexandria database", "space_group": "Pmmm", "cell": {"a": 2.759, "b": 3.87, "c": 8.264}, "sites": [["V", "1a", 0, 0, 0], ["Mo", "2q", 0, 0, 0.3314], ["Ir", "1h", 0.5, 0.5, 0.5], ["Ir", "2t", 0.5, 0.5, 0.1633]]}}, "values": {"formation_energy_eV_per_atom": -0.39, "energy_above_hull_meV_per_atom": 39, "cohesive_energy_eV_per_atom": 6.61, "band_gap_eV": 0.0, "states_at_fermi_level_per_eV_per_atom": 0.69, "unenhanced_sommerfeld_coefficient_mJ_per_K2_per_mol_of_atoms": 1.62, "density_g_per_cm3": 15.75, "volume_Å3_per_atom": 14.4, "magnetic_order": "none", "formation_energy_with_spin_orbit_eV_per_atom": -0.389, "band_gap_with_spin_orbit_eV": 0.0, "states_at_fermi_level_with_spin_orbit_per_eV_per_atom": 0.71, "dimensions_of_bonding": 3, "is_polar": false, "nearest_neighbours_Å": {"Ir–Ir": 2.68, "V–Ir": 2.71, "V–Mo": 2.72, "Mo–Ir": 2.73}, "neighbours": {"V": "8 Ir at 2.71 Å, 2 Mo at 2.72 Å and 2 V at 2.74 Å [cuboctahedron]", "Mo": "1 V at 2.72 Å, 8 Ir (4 at 2.73 and 4 at 2.74 Å) and 3 Mo (2 at 2.74 and 1 at 2.77 Å) [cuboctahedron]", "Ir1": "8 Mo at 2.74 Å and 4 Ir (2 at 2.74 and 2 at 2.77 Å) [cuboctahedron]", "Ir2": "4 Ir (1 at 2.68, 2 at 2.74 and 1 at 2.77 Å), 4 V at 2.71 Å and 4 Mo at 2.73 Å [cuboctahedron]"}, "lowest_mixture_of_other_formulas": [{"formula": "MoIr", "space_group": "Pmma", "share_of_atoms": 0.667, "formation_energy_eV_per_atom": -0.34, "structure_is_from": "the Materials Project"}, {"formula": "VIr", "space_group": "Cmmm", "share_of_atoms": 0.333, "formation_energy_eV_per_atom": -0.605, "structure_is_from": "the Materials Project"}], "energy_above_that_mixture_meV_per_atom": 39}, "notes_on_the_results": {"notes": ["No lower state came from starting with parallel or opposed spins."]}, "run_times": {"relaxation_and_ground_state": ["The learned potential PET-OMat, first guess at the structure, which DFT may not use (6 atoms): 8 s on 4 vCPUs (AMD EPYC).", "r²SCAN single point, 13 runs: from 9 s (6 atoms, 378 k-points, light settings) to 31 s (12 atoms, 220 k-points, spin-polarised, light settings) on 4 vCPUs (AMD EPYC), summing to 3.7 min.", "r²SCAN relaxation (6 atoms, 420 k-points, 4 steps): 16 s on 4 vCPUs (AMD EPYC).", "r²SCAN relaxation (6 atoms, 990 k-points, 4 steps): 9 s on 16 vCPUs (AMD EPYC).", "r²SCAN single point with band energies (6 atoms, 480 k-points, bands at 422 k-points): 6 s on 16 vCPUs (AMD EPYC).", "r²SCAN single point with density of states (6 atoms, 216 k-points, 1,728-point k-mesh for the density of states): 13 s on 4 vCPUs (AMD EPYC).", "r²SCAN+SOC single point with density of states (6 atoms, 216 k-points, 1,728-point k-mesh for the density of states): 19 s on 16 vCPUs (AMD EPYC).", "Together these used 26 vCPU-minutes."]}}